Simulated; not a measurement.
{"material": "amorphous Sn₅₆Al₃₁Mg₁₃ oxide", "family": "amorphous oxide semiconductors", "design": {"base": "Sn", "second": "Al", "second_percent": 31, "third": "Mg", "third_percent": 13, "fourth": null, "fourth_percent": 0}, "nominal_atomic_percent": {"Al": 11.42, "Mg": 4.79, "O": 63.17, "Sn": 20.63}, "method": "One cell of this glass, which learned potentials quenched from the melt and DFT then relaxed. One cell's values scatter about the glass's. Springs kept the hot anions from pairing. So fast a quench leaves more disorder than a real glass has, and the composition may really crystallise or unmix. VASP then calculated the cells in r²SCAN+rVV10 at one k-point, without spin. A cell counts as relaxed if no force is over 0.15 eV/Å. A learned potential proposes how the ions follow a strain or a field, and directions in which it slides are pinned. That can leave one cell's modulus a fifth too high. The moduli are Voigt's averages, an upper bound. Neighbours are counted within 1.32 times the cation's usual distance to its three nearest anions, and their means are over the cations. The mean bond length averages each kind of bond's median. The formation energy is from the elements' crystals and molecules, whose runs had their own cutoff and k-meshes, with no correction. The electrons' responses are plain r²SCAN's. The spectrum is of independent electrons on a finer mesh, with the empty bands raised by HSE06's shift. Tauc's line is fitted where α is 30,000 to 200,000 per cm, and no gap is given where it ends well below the cells' lowest transitions. The index is at 633 nm, from ε∞ in a finite field, with that spectrum's dispersion.", "check_against_measurements": {"summary": "Against measurements on dense films and bulk glasses of oxides and oxynitrides, this method's mean error, and its root-mean-square error in a change, were: density 1% low and 5% (45 cases); Young's modulus 18% low and 21% (29 cases); index 1% high and 3% (34 cases); dielectric constant κ 3% low and 37% (76 cases); Tauc gap 13% low and 23% (31 cases, and 1 with no value). Over amorphous materials of all sorts, they were 1% high and 2% for 50 bond lengths, and 1% high and 13% for 53 coordination numbers. No formation energy or thermal conductivity was compared.", "properties": {"density": {"bar": "met", "least_change_taken_as_resolved": "12%"}, "Young's modulus": {"bar": "missed, with an error in a change of 21% (23% among films), against a bar of 11% and 64% for predicting no change", "least_change_taken_as_resolved": "26%"}, "refractive index": {"bar": "missed, with an error in a change of 4.1% among films, against a bar of 3.5% and 19% for predicting no change", "least_change_taken_as_resolved": "7%"}, "dielectric constant κ": {"bar": "missed, with an error in a change of 37% (45% among films), against a bar of 15% and 90% for predicting no change", "least_change_taken_as_resolved": "57%"}, "mean bond length": {"bar": "missed, with an error in a change of 2.7% among films, against a bar of 2% and 22% for predicting no change", "least_change_taken_as_resolved": "4%"}, "mean coordination number": {"bar": "missed, with an error in a change of 13% (15% among films), against a bar of 10% and 69% for predicting no change", "least_change_taken_as_resolved": "17%"}}}, "atoms_in_the_cell": {"Al": 12, "Mg": 5, "O": 65, "Sn": 21}, "density_g_per_cm3": 5.453, "youngs_modulus_gpa": 136.025, "mean_coordination": 5.526, "mean_bond_length_angstrom": 1.994, "formation_energy_ev_per_atom": -2.271, "bulk_modulus_gpa": 124.991, "shear_modulus_gpa": 51.578, "failures": [], "structure_from_the_learned_potential": {"cubic_cell_side_angstrom": 10.666, "positions_angstrom": {"Al": [[3.616, 5.647, 3.393], [4.254, 0.812, 7.847], [4.898, 6.974, 9.655], [3.08, 4.617, 0.858], [5.214, 8.678, 4.062], [5.026, 10.361, 10.491], [9.497, 8.798, 3.303], [5.268, 3.88, 8.944], [3.557, 5.657, 6.787], [2.128, 8.032, 4.998], [9.494, 5.481, 0.612], [10.314, 1.718, 8.311]], "Mg": [[7.509, 7.971, 1.061], [4.557, 7.814, 1.609], [4.078, 0.764, 5.003], [4.637, 2.209, 2.424], [1.107, 5.035, 4.954]], "O": [[9.099, 8.201, 4.945], [8.549, 1.893, 8.647], [7.117, 4.677, 8.93], [7.289, 3.022, 5.962], [4.097, 2.486, 8.679], [7.56, 5.736, 6.275], [4.537, 7.143, 3.425], [3.641, 6.686, 8.441], [4.26, 8.651, 10.397], [1.263, 0.172, 1.403], [10.459, 2.375, 2.053], [2.019, 4.308, 10.057], [1.968, 6.572, 3.97], [0.374, 1.472, 9.989], [8.847, 6.892, 10.274], [1.268, 3.118, 4.703], [2.969, 2.716, 1.026], [3.256, 7.31, 6.131], [5.602, 10.501, 4.032], [9.3, 7.926, 7.793], [0.976, 8.548, 6.267], [6.279, 7.532, 8.505], [0.073, 5.73, 1.707], [0.652, 0.317, 4.51], [8.637, 7.358, 2.614], [0.983, 6.803, 8.877], [3.991, 9.546, 7.716], [5.731, 0.336, 9.004], [6.127, 3.111, 10.506], [4.574, 5.061, 10.166], [5.112, 0.623, 1.32], [2.933, 1.106, 6.569], [7.271, 1.687, 3.07], [6.743, 5.182, 3.837], [3.085, 6.395, 1.251], [6.821, 9.679, 0.194], [8.182, 1.398, 0.44], [1.382, 9.335, 9.005], [3.912, 5.013, 5.033], [2.898, 8.924, 1.939], [2.991, 1.334, 3.339], [0.022, 0.262, 7.342], [7.761, 9.903, 7.62], [3.289, 0.4, 9.935], [9.747, 5.213, 4.709], [0.616, 8.606, 3.332], [9.634, 5.131, 7.689], [8.533, 0.087, 5.177], [6.138, 8.195, 5.495], [1.846, 5.109, 6.835], [9.993, 2.478, 6.55], [9.918, 4.237, 10.06], [8.94, 10.06, 2.197], [4.638, 4.38, 2.21], [0.68, 8.291, 0.603], [3.257, 9.374, 4.527], [6.228, 8.725, 2.484], [5.168, 2.457, 4.543], [5.536, 0.533, 6.497], [9.477, 9.941, 10.075], [4.986, 4.603, 7.263], [1.18, 2.739, 8.096], [8.039, 4.586, 1.115], [2.282, 4.535, 2.633], [5.996, 6.812, 0.532]], "Sn": [[7.74, 0.131, 9.418], [7.978, 6.376, 8.203], [10.335, 8.185, 9.523], [8.127, 6.487, 4.386], [10.031, 0.74, 0.989], [6.819, 10.653, 2.185], [6.901, 1.198, 5.003], [1.569, 2.706, 2.752], [1.369, 7.093, 2.067], [2.332, 2.267, 9.806], [8.962, 4.073, 6.133], [8.136, 3.238, 10.13], [9.551, 9.529, 6.422], [2.264, 9.543, 0.119], [1.962, 10.242, 3.216], [1.099, 1.583, 5.979], [5.727, 4.224, 5.331], [5.911, 9.179, 7.167], [6.088, 4.863, 0.999], [0.806, 4.827, 8.54], [2.405, 8.152, 7.764]]}}, "structure_relaxed_by_dft": {"cubic_cell_side_angstrom": 10.66, "positions_angstrom": {"Al": [[3.611, 5.639, 3.401], [4.263, 0.816, 7.842], [4.894, 6.967, 9.649], [3.08, 4.629, 0.843], [5.207, 8.673, 4.05], [5.027, 10.354, 10.476], [9.489, 8.79, 3.301], [5.263, 3.879, 8.95], [3.555, 5.646, 6.789], [2.147, 8.029, 5.005], [9.481, 5.484, 0.619], [10.304, 1.72, 8.304]], "Mg": [[7.502, 7.967, 1.051], [4.551, 7.81, 1.602], [4.083, 0.766, 4.997], [4.622, 2.207, 2.412], [1.088, 5.044, 4.953]], "O": [[9.117, 8.182, 4.944], [8.54, 1.899, 8.64], [7.112, 4.673, 8.93], [7.281, 3.013, 5.958], [4.1, 2.484, 8.682], [7.544, 5.74, 6.279], [4.528, 7.137, 3.419], [3.631, 6.664, 8.449], [4.259, 8.646, 10.383], [1.259, 0.169, 1.397], [10.445, 2.37, 2.068], [2.019, 4.304, 10.046], [1.967, 6.574, 3.978], [0.365, 1.481, 9.987], [8.836, 6.889, 10.271], [1.269, 3.128, 4.7], [2.967, 2.723, 1.029], [3.279, 7.304, 6.133], [5.601, 10.494, 4.025], [9.308, 7.911, 7.786], [0.988, 8.541, 6.268], [6.267, 7.521, 8.493], [0.061, 5.733, 1.719], [0.663, 0.31, 4.533], [8.613, 7.359, 2.617], [0.979, 6.799, 8.879], [4.0, 9.536, 7.71], [5.732, 0.345, 8.993], [6.124, 3.112, 10.517], [4.567, 5.053, 10.177], [5.108, 0.622, 1.311], [2.946, 1.111, 6.567], [7.276, 1.686, 3.059], [6.736, 5.16, 3.833], [3.074, 6.408, 1.232], [6.816, 9.673, 0.181], [8.174, 1.4, 0.443], [1.387, 9.334, 9.001], [3.904, 5.004, 5.036], [2.912, 8.937, 1.941], [2.985, 1.34, 3.337], [0.018, 0.262, 7.343], [7.765, 9.881, 7.618], [3.286, 0.401, 9.93], [9.725, 5.211, 4.7], [0.615, 8.61, 3.324], [9.623, 5.118, 7.688], [8.521, 0.054, 5.158], [6.161, 8.184, 5.472], [1.837, 5.108, 6.829], [9.988, 2.482, 6.546], [9.912, 4.239, 10.064], [8.939, 10.054, 2.195], [4.622, 4.385, 2.218], [0.687, 8.282, 0.602], [3.27, 9.369, 4.52], [6.21, 8.722, 2.466], [5.16, 2.451, 4.523], [5.543, 0.534, 6.487], [9.474, 9.939, 10.07], [4.981, 4.593, 7.267], [1.184, 2.731, 8.084], [8.033, 4.589, 1.123], [2.275, 4.55, 2.62], [5.99, 6.807, 0.524]], "Sn": [[7.738, 0.131, 9.406], [7.976, 6.375, 8.206], [10.332, 8.188, 9.519], [8.098, 6.493, 4.395], [10.024, 0.74, 0.992], [6.818, 10.647, 2.175], [6.906, 1.193, 4.989], [1.565, 2.718, 2.75], [1.366, 7.089, 2.072], [2.33, 2.26, 9.802], [8.951, 4.071, 6.127], [8.131, 3.239, 10.132], [9.566, 9.518, 6.412], [2.269, 9.538, 0.123], [1.961, 10.242, 3.215], [1.11, 1.599, 5.989], [5.713, 4.207, 5.33], [5.916, 9.169, 7.15], [6.083, 4.863, 1.022], [0.803, 4.825, 8.536], [2.413, 8.141, 7.767]]}}, "run_times": ["melt and quench on the learned potential PET-MAD-S 1.6 (with VASP's single points, to correct its pressure), 6 runs (98 to 103 atoms): 2,832 to 5,328 s each on 16 vCPUs (AMD EPYC, Intel Xeon).", "r²SCAN+rVV10 relaxation in VASP, 6 runs (98 to 103 atoms): 426 to 1,554 s each on 16 vCPUs (AMD EPYC, Intel Xeon).", "r²SCAN response to a field in VASP, 4 runs (98 to 103 atoms): 1,098 to 2,413 s each on 16 vCPUs (AMD EPYC, Intel Xeon).", "r²SCAN+rVV10 force constants in VASP, 4 runs (98 to 103 atoms): 693 to 1,001 s each on 16 vCPUs (AMD EPYC).", "r²SCAN+rVV10 elastic constants in VASP, 6 runs (98 to 103 atoms): 1,275 to 1,619 s each on 16 vCPUs (AMD EPYC, Intel Xeon).", "HSE06 levels in VASP, 4 runs (98 to 103 atoms): 177 to 255 s each on 16 vCPUs (AMD EPYC, Intel Xeon).", "r²SCAN optical spectrum in VASP, 4 runs (98 to 103 atoms): 958 to 1,562 s each on 16 vCPUs (AMD EPYC, Intel Xeon)."]}